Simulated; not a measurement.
{"formula": "Rb2NaP", "space_group": "P6_3/mmc", "property": "band gap", "method": {"name": "HSE06, without phonons or spin–orbit coupling, but for the values that name the coupling", "program": "dft", "known_error": "In our tests on 27 semiconductors to which it gave under 1 eV, HSE06 missed the measured gap by 0.2 eV on average."}, "structure": {"cell": {"a": 5.275, "c": 10.976}, "sites": [["Rb", "4f", "1/3", "2/3", 0.5868], ["Na", "2b", 0, 0, 0.25], ["P", "2c", "1/3", "2/3", 0.25]], "relaxed_in": "r²SCAN+rVV10", "starting_structure": "a calculated one, made by putting other elements into a structure from the Materials Project or the Crystallography Open Database and relaxing it with the learned potential PET-OMat"}, "values": {"band_gap_eV": 0.9, "gap_type": "direct", "valence_top_at": "Γ", "conduction_bottom_at": "Γ", "least_direct_gap_eV": 0.9, "band_gap_with_spin_orbit_eV": 0.89}, "ground_state": {"method": "r²SCAN+rVV10", "program": "dft", "energy_above_hull_meV_per_atom": 0, "band_gap_eV": 0.65, "magnetic_order": "none"}, "notes_on_the_results": {"notes": ["The gap with spin–orbit coupling is HSE06's, less the 0.01 eV that the coupling takes from the gap in r²SCAN on this structure."]}, "run_times": {"this_property": ["HSE06 single point with band energies (8 atoms, 75 k-points, bands at 6 k-points): 23 s on 16 vCPUs (AMD EPYC).", "r²SCAN single point, 2 runs (8 atoms): 5 s (75 k-points) and 9 s (196 k-points) on 4 vCPUs (AMD EPYC).", "r²SCAN single point with band energies, 2 runs (8 atoms, 108 k-points): 5 s (bands at 3 k-points) and 12 s (bands at 60 k-points) on 4 vCPUs (AMD EPYC).", "r²SCAN+SOC single point with band energies (8 atoms, 75 k-points, with a search for the band edges over many further k-points): 7 s on 16 vCPUs (AMD EPYC).", "Together these used 10 vCPU-minutes.", "Of these, the runs added for a study of the band edges with spin–orbit coupling (methods run: r²SCAN, r²SCAN+SOC) used 3.9 vCPU-minutes.", "A calculation may also rest on runs that weren't added for it."]}}